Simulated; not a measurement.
{"formula": "HfP2S6", "space_group": "P4_2/m", "property": "Bader charges", "method": {"name": "r²SCAN, with Bader's analysis of the density", "program": "our DFT code", "known_error": "In our tests on over 100 crystals, our DFT code's and VASP's mean charges of an element differed by 0.01 e in the median, and by about 0.3 e at most, in perchlorates, where our DFT code's match a calculation with all the electrons."}, "notes": ["A Bader charge is not an oxidation state: in a salt it's usually smaller, and in an alloy it also counts how the atoms share the space.", "Our own script averages the atoms' charges, and gives any maximum of the density on a bond between two like atoms of a non-metal or metalloid to those atoms.", "The values leave out spin–orbit coupling.", "The remaining notes are on the crystal's structure and ground state.", "The gap in r²SCAN is typically 20 to 30% too narrow, by our tests."], "caution": "The crystal's structure or ground state is in some doubt; see the notes after the results.", "structure": {"cell": {"a": 6.779, "c": 9.53}, "sites": [["Hf", "2e", 0, 0, 0.25], ["P", "4j", 0.0545, 0.3421, 0], ["S", "4j", 0.1816, 0.8424, 0], ["S", "8k", 0.2057, 0.3045, 0.1798]], "relaxed_in": "r²SCAN", "starting_structure": "a guess, made by putting other elements into another crystal's structure, and relaxing or resizing it with learned potentials"}, "values": {"mean_charges_e": {"Hf": 2.24, "P": 1.4, "S": -0.84}, "mean_basin_volumes_Å3": {"Hf": 12.6, "P": 10.7, "S": 29.4}}, "ground_state": {"method": "r²SCAN", "program": "our DFT code", "energy_above_hull_meV_per_atom": 25, "magnetic_order": "none"}, "notes_on_the_results": {"notes": ["The basins leave out 4% of the cell, where the density is under 0.001 electrons per bohr³.", "The remaining notes are on the crystal's structure and ground state.", "The crystal lies 25 meV per atom above another structure of this formula, one from the Materials Project in space group Fdd2."]}, "run_times": {"this_property": ["Our DFT code, r²SCAN single point with Bader charges (18 atoms, 96 k-points): 27 s on 4 vCPUs (AMD EPYC)."]}}